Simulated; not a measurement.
{"formula": "C17H10F4N2", "space_group": "P-1", "property": "Bader charges", "method": {"name": "r²SCAN+rVV10, with Bader's analysis of the density", "program": "our DFT code", "known_error": "In our tests on over 100 crystals, our DFT code's and VASP's mean charges of an element differed by 0.01 e in the median, and by about 0.3 e at most, in perchlorates, where our DFT code's match a calculation with all the electrons."}, "notes": ["Sites are numbered by element in the order of the structure's list, and are given only where an element's atoms differ by 0.05 e or more.", "A Bader charge is not an oxidation state: in a salt it's usually smaller, and in an alloy it also counts how the atoms share the space.", "Our own script averages the atoms' charges, and gives any maximum of the density on a bond between two like atoms of a non-metal or metalloid to those atoms.", "The remaining notes are on the crystal's structure and ground state.", "In a crystal of molecules, the gap in r²SCAN+rVV10 was typically 35 to 45% narrower than by G₀W₀ in our tests."], "values": {"mean_charges_e": {"C": 0.28, "H": 0.06, "N": -1.3, "F": -0.68}, "charges_of_unlike_sites_e": {"C1": 0.28, "C2": 0.02, "C3": 0.33, "C4": 0.02, "C5": 0.0, "C6": 1.25, "C7": 0.05, "C8": 1.89, "C9": -0.01, "C10": 0.47, "C11": 0.0, "C12": 0.47, "C13": -0.02, "C14": -0.03, "C15": 0.02, "C16": 0.0, "C17": -0.03, "H1": 0.1, "H2": 0.07, "H3": 0.04, "H4": 0.05, "H5": 0.05, "H6": 0.03, "H7": 0.04, "H8": 0.09, "H9": 0.11, "H10": 0.05}, "mean_basin_volumes_Å3": {"C": 9.4, "H": 6.4, "N": 13.3, "F": 14.7}}, "structure": {"cell": {"a": 8.512, "b": 8.723, "c": 8.984, "alpha": 89.19, "beta": 89.87, "gamma": 111.05}, "sites": [["C", "2i", 0.009, 0.4585, 0.227], ["C", "2i", 0.1049, 0.7871, 0.9343], ["C", "2i", 0.1088, 0.6721, 0.3884], ["C", "2i", 0.1143, 0.6439, 0.8721], ["C", "2i", 0.1401, 0.8058, 0.4822], ["C", "2i", 0.1609, 0.3729, 0.7563], ["C", "2i", 0.1604, 0.4562, 0.2774], ["C", "2i", 0.1879, 0.2201, 0.7033], ["C", "2i", 0.2235, 0.5885, 0.3783], ["C", "2i", 0.2315, 0.8764, 0.0282], ["C", "2i", 0.2491, 0.3443, 0.2336], ["C", "2i", 0.2539, 0.5985, 0.9069], ["C", "2i", 0.2884, 0.8561, 0.5625], ["C", "2i", 0.3729, 0.6433, 0.4599], ["C", "2i", 0.3665, 0.831, 0.0678], ["C", "2i", 0.3774, 0.6913, 0.0054], ["C", "2i", 0.4047, 0.7768, 0.5512], ["H", "2i", 0.0042, 0.8308, 0.9088], ["H", "2i", 0.0541, 0.8699, 0.4962], ["H", "2i", 0.1868, 0.2191, 0.2769], ["H", "2i", 0.2575, 0.337, 0.1127], ["H", "2i", 0.3146, 0.9594, 0.6359], ["H", "2i", 0.3777, 0.3892, 0.2754], ["H", "2i", 0.4631, 0.5828, 0.4486], ["H", "2i", 0.459, 0.9048, 0.1453], ["H", "2i", 0.4801, 0.6502, 0.0327], ["H", "2i", 0.4797, 0.1783, 0.3856], ["N", "2i", 0.0238, 0.4073, 0.708], ["N", "2i", 0.2704, 0.4594, 0.8492], ["F", "2i", 0.0523, 0.0833, 0.7303], ["F", "2i", 0.22, 0.2269, 0.5556], ["F", "2i", 0.2253, 0.017, 0.0836], ["F", "2i", 0.3175, 0.1997, 0.7718]], "relaxed_in": "r²SCAN+rVV10", "starting_structure": "a measured one from the Crystallography Open Database"}, "ground_state": {"method": "r²SCAN+rVV10", "program": "our DFT code", "energy_above_hull_meV_per_atom": 308, "magnetic_order": "none"}, "notes_on_the_results": {"notes": ["The remaining notes are on the crystal's structure and ground state.", "Its volume ends 7% smaller than in the measured structure from which it began. The calculation leaves out thermal and zero-point expansion."]}, "run_times": {"this_property": ["Our DFT code, r²SCAN+rVV10 single point with Bader charges (66 atoms, 72 k-points): 63 s on 16 vCPUs (Intel Xeon)."]}}